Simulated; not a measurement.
{"formula": "Ag2HgGeSe2S2", "space_group": "Fmm2", "property": "surface energy and band edges", "of": {"face": "(1 0 1)", "terminations": ["half a plane of S, with Ag2HgGe at 2.31 Å beneath it as cut", "half a plane of S, with 2 Se at 0.25 Å beneath it as cut"]}, "method": {"name": "r²SCAN+rVV10 on a slab", "program": "dft"}, "notes": ["The cut leaves half of one plane on each side, and a face that ends in a whole plane can have very different values.", "The cut breaks 3.4 Ag–Se (2.64 Å), 2.5 Hg–S (2.63 Å), 1.7 Ag–S (2.50 Å) and 0.8 Ge–S (2.24 Å) bonds per nm², for the two new faces together.", "The slab's two sides differ, so its energy and stress are their means, and any pair of numbers is in the order of the terminations.", "The slab is bare and stoichiometric. A learned potential (PET-OMat) chose its cut.", "The values leave out spin–orbit coupling.", "The remaining notes are on the crystal's structure and ground state.", "r²SCAN+rVV10 puts Cu's and Ag's filled d levels too high, so such a compound's gap is typically 0.6 to 1.1 eV too narrow, and can close."], "caution": "Some of these results are doubtful; see the notes after them.", "values": {"mean_surface_energy_J_per_m2": null, "ionisation_energy_eV": null, "electron_affinity_eV": null}, "structure": {"cell": {"a": 8.003, "b": 8.258, "c": 11.81}, "sites": [["Ag", "8b", 0.25, 0.25, 0], ["Hg", "4a", 0, 0, 0.2383], ["Ge", "4a", 0, 0, 0.7311], ["Se", "8c", 0, 0.2259, 0.855], ["S", "8d", 0.2241, 0, 0.6176]], "relaxed_in": "r²SCAN+rVV10", "starting_structure": "a calculated one from the Open Quantum Materials Database", "slab": {"atoms": 96, "thickness_A": 19.9, "surface_cell": {"a": 8.26, "b": 14.27, "gamma": 90.0}}}, "ground_state": {"method": "r²SCAN+rVV10", "program": "dft", "energy_above_hull_meV_per_atom": 28, "magnetic_order": "none"}, "notes_on_the_results": {"notes": ["As cut, the slab seems to have an electric field inside, from a polar cut or from charge that passes between its sides, and it wasn't relaxed. Another termination of this face needn't have one. Such a field tilts a slab's levels, and makes its energy depend on its thickness. So its figures are unreliable, and none is given as a value."], "on_the_method": {"known_error": "None applies, since it gives no value."}}, "run_times": {"this_property": ["The learned potential PET-OMat, first guess at the structure, which DFT may not use (8 atoms): 9 s on 4 vCPUs (AMD EPYC).", "The learned potential PET-OMat, screening and relaxations of candidate slabs, 4 runs (at most 128 atoms): from 59 s (1 face) to 5.9 min (13 faces) on 16 vCPUs (AMD EPYC), summing to 10 min.", "r²SCAN+rVV10 single point, 24 runs: from 16 s (48 atoms, 4 k-points, cell with vacuum) to 6.8 min (96 atoms, 28 k-points, cell with vacuum) on 16 vCPUs, summing to 42 min.", "r²SCAN+rVV10 single point, 3 runs: from 16 s (8 atoms, 150 k-points) to 51 s (16 atoms, 88 k-points) on 4 vCPUs (AMD EPYC), summing to 1.7 min.", "r²SCAN+rVV10 relaxation in a fixed cell, 5 runs (cell with vacuum): from 56 s (32 atoms, 12 k-points, 7 steps) to 3.2 min (80 atoms, 6 k-points, 7 steps) on 16 vCPUs (AMD EPYC), summing to 10 min.", "r²SCAN+rVV10 single point with band energies, 2 runs (cell with vacuum): 2.0 min (48 atoms, 16 k-points, bands at 16 k-points) and 4.0 min (80 atoms, 12 k-points, bands at 14 k-points) on 16 vCPUs (AMD EPYC).", "r²SCAN+rVV10 single point with band energies, 2 runs (8 atoms, bands at 1 k-point): 12 s (5×5×5 k-mesh) and 14 s (75 k-points) on 4 vCPUs (AMD EPYC).", "HSE06 single point with band energies, 2 runs (8 atoms, 75 k-points): 28 s (bands at 1 k-point) and 46 s (bands at 4 k-points) on 16 vCPUs (AMD EPYC).", "HSE06 single point (8 atoms, 75 k-points): 56 s on 16 vCPUs (Intel Xeon).", "HSE06 single point (48 atoms, 4 k-points, cell with vacuum): 23 min on 32 vCPUs (AMD EPYC).", "Together these used 31 vCPU-hours.", "These runs were for 6 cuts of its faces together."]}}